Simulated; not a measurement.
{"formula": "CrPd3Cu", "space_group": "C2/c", "property": "Bader charges", "method": {"name": "r²SCAN, with Bader's analysis of the density", "program": "our DFT code", "known_error": "In our tests on over 100 crystals, our DFT code's and VASP's mean charges of an element differed by 0.01 e in the median, and by about 0.3 e at most, in perchlorates, where our DFT code's match a calculation with all the electrons."}, "notes": ["Sites are numbered by element in the order of the structure's list, and are given only where an element's atoms differ by 0.05 e or more.", "A Bader charge is not an oxidation state: in a salt it's usually smaller, and in an alloy it also counts how the atoms share the space.", "Our own script averages the atoms' charges, and gives any maximum of the density on a bond between two like atoms of a non-metal or metalloid to those atoms.", "Electrons between the atoms, as in an electride, count as an atom's unless the density has a maximum there.", "The remaining notes are on the crystal's structure and ground state.", "r²SCAN puts the magnetic metals Cr, Fe and Co too low in energy beside many of their compounds, so one that has been made can seem unstable, most of all where that element is among its competing phases.", "A non-collinear magnetic order, of which none was calculated, may be lower.", "r²SCAN can give a metal moments that are too large, or that the real one lacks, and can choose the wrong order."], "structure": {"cell": {"a": 4.624, "b": 13.855, "c": 4.609, "beta": 106.33}, "sites": [["Cr", "4e", 0, 0.1505, 0.25], ["Pd", "4e", 0, 0.5534, 0.25], ["Pd", "4e", 0, 0.7497, 0.25], ["Pd", "4e", 0, 0.9454, 0.25], ["Cu", "4e", 0, 0.3518, 0.25]], "relaxed_in": "r²SCAN", "starting_structure": "a calculated one from the Alexandria database"}, "values": {"mean_charges_e": {"Cr": 0.99, "Pd": -0.38, "Cu": 0.14}, "charges_of_unlike_sites_e": {"Pd1": -0.29, "Pd2": -0.49, "Pd3": -0.35}, "mean_basin_volumes_Å3": {"Cr": 10.7, "Pd": 16.2, "Cu": 11.7}}, "ground_state": {"method": "r²SCAN", "program": "our DFT code", "energy_above_hull_meV_per_atom": 23, "magnetic_order": "antiferromagnetic"}, "run_times": {"this_property": ["Our DFT code, r²SCAN single point with Bader charges (10 atoms, 675 k-points, spin-polarised): 82 s on 16 vCPUs (AMD EPYC)."]}}